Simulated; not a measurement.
{"formula": "BiAs3Se6", "space_group": "P2_1/m", "property": "band gap", "method": {"name": "HSE06, without phonons or spin–orbit coupling, but for the values that name the coupling", "program": "dft", "known_error": "In our tests on 150 semiconductors to which it gave 1 to 4 eV, HSE06 missed the measured gap by 0.3 eV on average, and was up to about 1 eV too narrow in ionic ones."}, "notes": ["HSE06's band edges were sought on its k-mesh, at points where the ground state's bands lie at or near their edges, and where its own levels pointed to a narrower gap. So a place that symmetry doesn't fix is usually taken from those bands, and is only rough.", "The change that spin–orbit coupling makes to the gap is from HSE06 made self-consistent with it.", "In our tests on 16 gaps under 4 eV, HSE06 with the coupling was 0.2 eV narrower than measured on average, and it can be 1 eV narrower in an ionic crystal.", "Coordinates of k are in the reciprocal axes of the conventional cell."], "caution": "The crystal's structure or ground state is in some doubt; see the notes after the results.", "structure": {"cell": {"a": 11.719, "b": 3.839, "c": 12.047, "beta": 108.46}, "sites": [["Bi", "2e", 0.1729, 0.25, 0.5016], ["As", "2e", 0.3637, 0.25, 0.9472], ["As", "2e", 0.5997, 0.25, 0.6326], ["As", "2e", 0.9162, 0.25, 0.1572], ["Se", "2e", 0.1398, 0.25, 0.9868], ["Se", "2e", 0.2478, 0.25, 0.2969], ["Se", "2e", 0.5604, 0.25, 0.8958], ["Se", "2e", 0.6031, 0.25, 0.4345], ["Se", "2e", 0.7398, 0.25, 0.2204], ["Se", "2e", 0.9836, 0.25, 0.6299]], "relaxed_in": "r²SCAN+rVV10", "starting_structure": "a calculated one from the Alexandria database"}, "values": {"band_gap_eV": 1.0, "gap_type": "indirect", "valence_top_at": "near k = (0.51, 0.16, −0.43)", "conduction_bottom_at": "near k = (0.02, 0, 0.24)", "least_direct_gap_eV": 1.18, "least_direct_gap_at": "near k = (0, 0, 0.33)", "band_gap_with_spin_orbit_eV": 0.87, "least_direct_gap_with_spin_orbit_eV": 1.02}, "ground_state": {"method": "r²SCAN+rVV10", "program": "dft", "energy_above_hull_meV_per_atom": 34, "band_gap_eV": 0.69, "band_gap_with_spin_orbit_eV": 0.59, "magnetic_order": "none"}, "notes_on_the_results": {"notes": ["The coupling changes the ground state's gap by at most a third, and on average narrows its direct gaps by under a third of the least one, so the bands are taken not to be inverted by it.", "The remaining notes are on the crystal's structure and ground state.", "The ground state's band edges weren't searched for again with spin–orbit coupling, so its gap with that may be too wide."]}, "run_times": {"this_property": ["HSE06 single point with band energies (20 atoms, 36 k-points, bands at 7 k-points): 40 s on 32 vCPUs (AMD EPYC).", "HSE06 single point with band energies, 2 runs (20 atoms, bands at 7 k-points): 47 s (15 k-points) and 58 s (18 k-points) on 16 vCPUs (AMD EPYC).", "HSE06+SOC single point with band energies (20 atoms, 18 k-points, bands at 3 k-points): 4.7 min on 32 vCPUs (AMD EPYC).", "Together these used 3.3 vCPU-hours."]}}